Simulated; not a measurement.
{"formula": "RbTaTeO6", "space_group": "P-31c", "property": "effective masses", "method": {"name": "r²SCAN without spin–orbit coupling or phonons, as the bare bands' conductivity masses, averaged over each edge's carriers at 300 K", "program": "The DFT code and BoltzTraP2 26.3.1", "known_error": "We have no test on bands as narrow as its holes', whose masses depend strongly on the functional, and whose real carriers often hop as small polarons, while in our tests the electrons' masses of 12 semiconductors were 8% off HSE06's."}, "notes": ["A carrier's mass is the harmonic mean over directions.", "The distance to the next band is the least at one k-point, among the states within 0.1 eV of the edge.", "Values are capped at 50 mₑ. A heavier mass is only rough, and the interpolation's noise can make it far too light.", "The remaining notes are on the crystal's structure and ground state.", "The gap in r²SCAN is typically 20 to 30% too narrow, by our tests."], "structure": {"cell": {"a": 5.308, "c": 12.531}, "sites": [["Rb", "2b", 0, 0, 0], ["Ta", "2c", "1/3", "2/3", 0.25], ["Te", "2d", "2/3", "1/3", 0.25], ["O", "12i", 0.0087, 0.3978, 0.6626]], "relaxed_in": "r²SCAN", "starting_structure": "a calculated one from the Alexandria database"}, "values": {"electron_mass_mₑ": 0.77, "electron_masses_by_direction_mₑ": {"in the ab plane": 0.52, "along c": "over 50"}, "electron_density_of_states_mass_mₑ": 1.7, "effective_density_of_conduction_states_at_300_K_per_cm3": 5.5e+19, "conduction_bottom_at": "Γ", "distance_to_the_next_conduction_band_eV": 0.0, "hole_mass_mₑ": 7.5, "hole_masses_by_direction_mₑ": {"in the ab plane": 6.8, "along c": 9.3}, "hole_density_of_states_mass_mₑ": 9.9, "effective_density_of_valence_states_at_300_K_per_cm3": 7.8e+20, "valence_top_at": "M", "distance_to_the_next_valence_band_eV": 0.0}, "ground_state": {"method": "r²SCAN", "program": "dft", "energy_above_hull_meV_per_atom": 87, "magnetic_order": "none"}, "notes_on_the_results": {"notes": ["Electrons, whose edge lies at Γ: 0.52 mₑ in the ab plane and 76 along c, with a harmonic mean of 0.77. Their density-of-states mass, with all bands and valleys, is 1.69 mₑ. At the edge's own wavevector, the next band lies 0.02 eV higher. Among the states within 0.1 eV of the edge, that vertical distance falls to zero.", "The remaining notes are on the crystal's structure and ground state.", "The crystal lies 87 meV per atom above another structure of this formula, one built by analogy with a form of RbTaWO₆, in space group Imma."]}, "run_times": {"this_property": ["r²SCAN single point with band energies, 5 runs (18 atoms, 48 k-points): from 4 s (bands at 35 k-points) to 27 s (bands at 320 k-points) on 16 vCPUs (AMD EPYC), summing to 64 s.", "BoltzTraP2, band interpolation and Boltzmann transport (18 atoms, 8 bands, 175 irreducible k-points): 5 s on 4 vCPUs (Intel Xeon).", "Together these used 17 vCPU-minutes."]}}